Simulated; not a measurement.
{"film": "amorphous Y₂O₃", "guest": "Ni", "charge": "0", "method": "Plane-wave PAW DFT in our DFT code, at Γ, in fixed periodic cells with one added atom of the guest. Many starts were proposed by a learned potential, and r²SCAN found every structure here, with a cutoff of 330 eV, coarse grids and a held total spin. Energies are single points at those structures, with a free spin and the program's search for lower electronic states, in r²SCAN, r²SCAN+rVV10 and PBEsol at 570 eV, and in HSE06 and DD-PBE0 at 510 eV. (The cutoffs are smooth, and the program's warnings quote their upper ends, 10% higher.) Another method may prefer another site, spin or path than r²SCAN's. DD-PBE0 is PBE0 with 1/ε∞ of exact exchange, here 0.26. A full shell with a wide gap was tested for a magnetic state only in r²SCAN. There is no spin–orbit coupling, and no thermal or zero-point term. A cell's highest filled and lowest empty Kohn–Sham levels are given where they lie at the guest, shifted for its images, which can put them outside the gap.", "cells": "The film is modelled by 6 periodic cells, with no surface, which were chosen from 12 for a low energy and a wide gap. First the learned potential PET-MAD-S 1.6 quenched them from the melt at a median rate of about 600 K/ps, with springs to keep hot anions from pairing. r²SCAN, in an earlier build of our DFT code, then aged each by keeping whichever of over 100 local disturbances lowered it, and r²SCAN+rVV10 relaxed it to zero stress. This record uses 1 of them. Cell 1 is left out, as its film partly crystallised during the searches.", "check_against_measurements": "This film and charge haven't been checked. In the method's main check, which it missed, singly charged ions' barriers in SiO₂ and As₂Se₃ were about a quarter too low. Six looser comparisons were from 56% too low to 31% too high, and four disputed or doubtful measurements were missed by factors of 2 to 9.", "known_errors": "Cells' barriers scatter by a median 21% of their mean. A missed chain leaves a barrier too high, and a missed site too low. Searched twice as hard from another seed, 11 barriers under 2.8 eV moved by a mean of 7% (37% at worst). Higher ones are usually too high: 11 moved by a mean of 12% (39% at worst), mostly downwards. The RPA, at r²SCAN's structures, differed from 113 full shells' barriers by a mean of 4%, and VASP's r²SCAN from 14 barriers by 1%. In cells four times as large, 9 barriers at charge +1 moved by a mean of 1.4%, and 3 other saddles weren't found again. Real films have rarer and deeper traps, and other defects, than a few small cells do.", "film_alone": {"atoms_in_a_cell": {"O": 63, "Y": 42}, "density_g_per_cm3": 5.19, "r²SCAN_permittivity_at_Γ_as_a_median_of_three_cells": {"static": 17.87, "optical": 3.85}, "gap_at_Γ_eV": {"r²SCAN": 4.22, "r²SCAN+rVV10": 4.15, "PBEsol": 3.64, "HSE06": 5.21, "DD-PBE0": 6.03}}, "definitions": "A cell's barrier is the highest top on the lowest chain of hops found that takes the guest from its lowest site to a site at least 10 Å away, and counts from the lowest site. The search, in r²SCAN, pulled the guest from the low sites in many directions, ran elastic bands between some of them, converged the saddles that mattered, and relaxed to both sides of each. The other methods were run only at the first site and r²SCAN's one or two highest tops, so they can miss their own highest. It's that atom's own barrier, with no field and no other defect. The charge is the whole cell's, and the barrier has no correction for its images. The film's strain energy is that of its atoms as they stand, with the guest taken away, over the untouched film. Its lasting change compares the last site with the first, each emptied and relaxed. Two of the film's atoms count as bonded up to 0.33 Å over their covalent radii's sum, unless both are Si, Ge, B or P and they share two or more N, O or C neighbours. A bond is listed as broken or made only if their distance also changes by over 0.5 Å, and a metal's contacts with metals, Si or Ge aren't listed.", "this_charge's_mean_energy_over_the_stablest_at_mid-gap_eV": {"r²SCAN": 0.43, "HSE06": 0.99}, "mean_barrier_eV": {"r²SCAN": 2.24, "r²SCAN+rVV10": 2.25, "PBEsol": 2.09, "HSE06": 2.39, "DD-PBE0": 2.41}, "methods_spread_percent_of_r²SCAN's": 14, "rates": {"about": "log₁₀ of the rate a second of such a move, from each method's mean barrier, with an assumed prefactor of 10¹³ a second, no field, and the film and the charge unchanged. An error of 0.2 eV is 1.5 powers of ten at 400 °C.", "100 °C": {"r²SCAN": -17.3, "r²SCAN+rVV10": -17.4, "PBEsol": -15.2, "HSE06": -19.3, "DD-PBE0": -19.5, "r²SCAN's_slowest_and_fastest_cells": [-17.3, -17.3]}, "400 °C": {"r²SCAN": -3.8, "r²SCAN+rVV10": -3.8, "PBEsol": -2.6, "HSE06": -4.9, "DD-PBE0": -5.0, "r²SCAN's_slowest_and_fastest_cells": [-3.8, -3.8]}}, "by_cell": {"cell 2": {"search": "14 paths that a learned potential proposed, 258 pulls and 8 bands met 160 sites and 65 converged saddles, in 10,809 force calls, of which the last 3,669 gained little or nothing.", "barrier_eV": {"r²SCAN": 2.24, "r²SCAN+rVV10": 2.25, "PBEsol": 2.09, "HSE06": 2.39, "DD-PBE0": 2.41}, "r²SCAN": {"lowest_site": {"film's_bonds_changed": {"broken": {"Y–O": 6}, "made": {"Y–O": 6}}, "neighbours_Å": "O 1.82, O 1.83, Y 2.65, Y 2.94", "guest's_Bader_charge_e": 0.02, "cell's_moment_μB": 0, "highest_filled_level": {"over_the_film's_valence_edge_eV": 2.26, "share_on_the_guest": 0.83}, "film's_strain_energy_eV": 0.36, "atoms_within_3.6_Å_of_the_guest_xyz": "O -1.11 -1.07 0.98; O 1.03 1.34 -0.70; Y -2.20 1.06 1.03; O 2.10 -0.94 1.60; Y 0.76 -1.89 -2.11; Y 2.93 0.35 -0.09; Y 0.26 -1.57 2.71; Y -2.45 -1.91 -0.63; O -1.62 2.72 -0.36; O 0.14 -0.17 -3.28; Y 0.76 3.18 0.49; O 2.70 -1.71 -0.95; O 1.95 1.98 2.07; O -0.65 -3.34 -1.01; Y 1.31 1.71 -2.86"}, "highest_top": {"distance_from_the_lowest_site_Å": 10.5, "film's_bonds_changed_since_then": {"broken": {"Y–O": 5}, "made": {"Y–O": 3}}, "neighbours_Å": "O 1.90, O 2.00, O 2.12, Y 2.46, Y 2.50", "guest's_Bader_charge_e": 0.13, "cell's_moment_μB": 0, "highest_filled_level": {"over_the_film's_valence_edge_eV": 2.45, "share_on_the_guest": 0.76}, "film's_strain_energy_eV": 1.34, "atoms_within_3.6_Å_of_the_guest_xyz": "O -0.57 -0.45 -1.76; O -1.16 0.27 1.61; O 1.58 -1.10 0.90; Y 0.83 2.31 -0.18; Y -2.06 -1.40 -0.21; Y 0.22 -1.23 2.57; O -0.88 -2.74 1.26; O 1.95 1.45 -2.05; O 1.72 2.04 1.85; Y 1.25 -0.47 -2.98; Y -1.53 1.19 -2.74; Y 0.92 -3.23 0.04; O -0.84 3.29 1.03; O 1.51 -2.50 -2.02"}, "hops": [{"top_eV": 1.4, "neighbours_at_the_top_Å": "O 1.96, O 1.96, O 2.08, Y 2.45", "next_site_eV": 0.71, "neighbours_there_Å": "O 1.80, O 1.82, Y 2.62", "guest_moves_Å": 2.0, "film's_largest_move_Å": 0.7}, {"top_eV": 2.21, "neighbours_at_the_top_Å": "O 2.01, O 2.29, O 2.37, Y 2.67, Y 2.68", "next_site_eV": 0.83, "neighbours_there_Å": "O 1.84, O 1.89, Y 2.50, Y 2.68, Y 2.72", "guest_moves_Å": 2.6, "film's_largest_move_Å": 1.5, "lesser_sites_passed": 5}, {"top_eV": 1.8, "neighbours_at_the_top_Å": "O 1.95, O 2.03, O 2.25, O 2.43, Y 2.67", "next_site_eV": 1.21, "neighbours_there_Å": "O 1.90, O 1.94, O 2.45", "guest_moves_Å": 3.1, "film's_largest_move_Å": 0.5, "lesser_sites_passed": 1}, {"top_eV": 1.58, "neighbours_at_the_top_Å": "O 1.91, O 1.92, Y 2.57, Y 3.37", "next_site_eV": 0.67, "neighbours_there_Å": "O 1.86, O 1.89, Y 3.07", "guest_moves_Å": 2.1, "film's_largest_move_Å": 0.6, "lesser_sites_passed": 1}, {"top_eV": 1.53, "neighbours_at_the_top_Å": "O 1.96, O 2.09, O 2.27, Y 2.58, Y 2.81", "next_site_eV": 0.9, "neighbours_there_Å": "O 1.80, O 1.87, Y 2.67", "guest_moves_Å": 2.3, "film's_largest_move_Å": 1.0, "lesser_sites_passed": 3}, {"top_eV": 2.24, "neighbours_at_the_top_Å": "O 1.90, O 2.00, O 2.12, Y 2.46, Y 2.50", "next_site_eV": 2.01, "neighbours_there_Å": "O 1.79, O 1.83, Y 2.43, Y 2.53, Y 3.35", "guest_moves_Å": 2.0, "film's_largest_move_Å": 0.5}], "film's_bonds_changed_at_the_end": {"broken": {"Y–O": 5}, "made": {"Y–O": 3}}, "lasting_change_in_the_film_eV": 0.22}}}, "run_times": ["further relaxations at one charge, in r²SCAN at the searches' cutoff, in our DFT code (106 atoms): 98 s on one H100.", "a stretch of the search for hops, in r²SCAN at the searches' cutoff, in our DFT code, 2 runs (106 atoms): 372 to 644 s each on one H100.", "searches for saddles and their ends with a learned potential, and not DFT, 2 runs (106 atoms): 318 to 321 s each on one shared H100.", "saddles from proposed paths, in r²SCAN at the searches' cutoff, in our DFT code (106 atoms): 234 s on one H100.", "single points in r²SCAN, with the search for lower states, in our DFT code, 4 runs (105 to 106 atoms): 238 to 1,547 s each on 8 vCPUs (AMD EPYC 9755, Intel Xeon 6975P-C).", "single points in r²SCAN, then r²SCAN+rVV10, then PBEsol, with the search for lower states, in our DFT code, 3 runs (106 atoms): 403 to 612 s each on 8 vCPUs (AMD EPYC 9755).", "single points in HSE06, then DD-PBE0, with the search for lower states, in our DFT code, 3 runs (106 atoms): 39 to 56 s each on one H100.", "relaxations of the film with the guest taken out, in r²SCAN at the searches' cutoff, in our DFT code (105 atoms): 291 s on 4 vCPUs (AMD EPYC 9755)."]}